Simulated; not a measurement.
{"formula": "La2AuSn", "space_group": "P2_1/m", "property": "plasma frequency and Fermi velocity", "method": {"name": "r²SCAN", "program": "The DFT code and BoltzTraP2 26.3.1", "known_error": "In our tests on 28 metals, its plasma frequencies missed the measured ones by 13% in the median and were mostly too high, most of all in the magnets Fe and FeSn, at 1.7 and 2.6 times the measured."}, "notes": ["BoltzTraP2 interpolated the bands from 649 irreducible k-points. The sums over the Fermi surface are at 300 K, without spin–orbit coupling. The plasma frequency is Drude's, unscreened. All electrons are taken to have one mean free path λ, which isn't calculated. Correlations that make electrons heavier are left out.", "These are the figures of the magnetic order that is given, and can change much with that order."], "caution": "The crystal's structure or ground state is in some doubt; see the notes after the results.", "values": {"plasma_frequency_eV": 2.1, "rms_fermi_velocity_1e5_m_per_s": 2.48, "resistivity_times_mean_free_path_1e-16_ohm_m2": 29.9, "lowest_plasma_frequency_eV": 1.78, "highest_plasma_frequency_eV": 2.45, "resistivity_times_mean_free_path_along_best_axis_1e-16_ohm_m2": 23.7, "resistivity_times_mean_free_path_along_worst_axis_1e-16_ohm_m2": 38.6, "spin_polarisation_of_current_percent": 20}, "structure": {"cell": {"a": 6.432, "b": 4.61, "c": 8.777, "beta": 110.72}, "sites": [["La", "2e", 0.2167, 0.25, 0.4398], ["La", "2e", 0.2212, 0.25, 0.9162], ["Au", "2e", 0.6645, 0.25, 0.2953], ["Sn", "2e", 0.6657, 0.25, 0.7921]], "relaxed_in": "r²SCAN", "starting_structure": "a calculated one from the Alexandria database"}, "ground_state": {"method": "r²SCAN", "program": "dft", "energy_above_hull_meV_per_atom": 45, "magnetic_order": "ferromagnetic", "kind_of_order_is_decided_in_this_method": false}, "notes_on_the_results": {"notes": ["The plasma frequency is 2.45 eV at 5° from c, 2.03 along b and 1.78 at 5° from the normal to the bc plane, with a root mean square of 2.10.", "The resistivity times λ is 23.7 × 10⁻¹⁶ Ω m² at 6° from c, 31.0 along b and 38.6 at 6° from the normal to the bc plane, with a harmonic mean of 29.9.", "The mean plasma frequency is 1.63 eV for the majority spin and 1.33 eV for the minority spin, which add in squares. In these sums the two spins have 0.54 and 0.30 states per eV and atom, with root-mean-square velocities of 2.40 and 2.62 × 10⁵ m/s. With one relaxation time, the current's spin polarisation is 20%, in favour of the majority spin.", "The remaining notes are on the crystal's structure and ground state.", "The magnetic order is undecided, since the lowest states are too close to rank with confidence. DFT often gives a metal weak moments that the real one lacks, so this one's may not be real."]}, "run_times": {"this_property": ["r²SCAN single point with band energies, 5 runs (8 atoms, 360 k-points, spin-polarised): from 44 s (bands at 248 k-points) to 70 s (bands at 649 k-points) on 16 vCPUs, summing to 4.3 min.", "BoltzTraP2, band interpolation and Boltzmann transport, 3 runs (8 atoms): from 4 s (14 bands, 98 irreducible k-points) to 6 s (15 bands, 649 irreducible k-points) on 4 vCPUs (AMD EPYC), summing to 14 s.", "Together these used 69 vCPU-minutes."]}}